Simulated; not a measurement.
{"formula": "K2NaPuO5", "space_group": "Immm", "property": "band gap", "method": {"name": "HSE06, without phonons or spin–orbit coupling", "program": "dft", "known_error": "We have no test on such magnets, and in our tests on four magnetic dioxides of actinides HSE06 missed the measured gap by 0.3 eV on average."}, "notes": ["Whether the gap is direct is judged in the zone of the magnetic cell, which is twice as large as the crystal's primitive cell and folds its bands.", "Spin–orbit coupling, which is left out, splits a partly filled f shell, and may change this gap markedly.", "The remaining notes are on the crystal's structure and ground state.", "A partly filled 5f shell has several states in r²SCAN, and a calculation can end in one that is up to 0.1 eV per atom above the lowest, with another gap and another ranking of the magnetic orders.", "r²SCAN puts the filled 5f levels of plutonium too high and the empty ones too low, so the real gap may be much wider than r²SCAN's, as it was by 1.5 to 2 eV in our tests of three dioxides.", "r²SCAN can choose the wrong magnetic order, or give one to a crystal that really has none."], "caution": "The crystal's structure or ground state is in some doubt; see the notes after the results.", "structure": {"cell": {"a": 4.256, "b": 5.862, "c": 12.452}, "sites": [["K", "4i", 0, 0, 0.2797], ["Na", "2b", 0, 0.5, 0.5], ["Pu", "2d", 0.5, 0, 0.5], ["O", "2c", 0.5, 0.5, 0], ["O", "8l", 0, 0.2693, 0.1105]], "relaxed_in": "r²SCAN", "starting_structure": "a calculated one from the Alexandria database"}, "values": {"band_gap_eV": 3.19, "gap_type": "indirect, but nearly direct", "least_direct_gap_eV": 3.22, "band_gap_with_spin_orbit_eV": null}, "ground_state": {"method": "r²SCAN", "program": "dft", "energy_above_hull_meV_per_atom": 68, "band_gap_eV": 1.84, "band_gap_with_spin_orbit_eV": 1.37, "magnetic_order": "antiferromagnetic"}, "notes_on_the_results": {"notes": ["HSE06 with spin–orbit coupling isn't set up here for magnets. The change that the coupling makes in r²SCAN would leave a gap of 2.73 eV, but what it does to this partly filled shell there needn't hold in HSE06.", "The remaining notes are on the crystal's structure and ground state.", "The ground state's moments on plutonium are the spins alone, without the orbital moments that spin–orbit coupling brings. The real moments on plutonium, and their order, may be quite different, or they may vanish."]}, "run_times": {"this_property": ["HSE06 single point with band energies, 2 runs (18 atoms, 3×3×3 k-mesh, bands at 5 k-points, spin-polarised): 2.1 to 12 min each on 16 vCPUs (AMD EPYC).", "PBEsol+U single point, 2 runs (18 atoms, 8 k-points, spin-polarised): 7 to 8 s each on 4 vCPUs (AMD EPYC).", "PBEsol+U search for the lowest filling of the orbitals (18 atoms, 8 k-points, spin-polarised, light settings): 6 s on 4 vCPUs (AMD EPYC).", "Together these used 3.8 vCPU-hours."]}}